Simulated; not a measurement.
{"material": "CaGe on AlGaN₂(0001)", "family": "contacts to nitride semiconductors", "design": {"semiconductor": "AlGaN2", "face": "(0001)", "contact": "CaGe"}, "name": "CaGe on AlGaN₂(0001)", "semiconductor": "AlGaN2", "semiconductor_face": "(0001)", "contact": "CaGe", "contact_structure": "CrB type", "contact_space_group": "Cmcm", "spin": "none, so any magnetic order is left out", "terminating_element": null, "segregated_element": null, "method": "Periodic cells of alternating semiconductor and contact, each with two interfaces and its own orientation of the contact, which takes the strain. The learned potential PET-MAD chose each cell's endings and arrangement. Our DFT code then relaxed all but the semiconductor's middle in r²SCAN (PAW, 480 eV). A barrier joins r²SCAN's Fermi level to the bulk's HSE06 band edges through the electrostatic potential in that middle, with spin–orbit coupling in the valence edge. It is the named face's, and the interface energy is the mean of that face's and the opposite one's. The interface energy is against the bulk semiconductor and the strained contact, whose strain energy is the learned potential's, at the chemical potentials given, which are in the middle of any range that is left free, and against the pure element for any added atoms. That with no reservoir has each cell at the potentials that favour it least, of those that the two crystals allow with the difference between the two mixed elements held as given. A relaxation has settled once its forces are under 0.12 eV/Å and the next step promises under 0.03 eV, or once they are under 0.35 eV/Å and two steps have gained under 0.03 eV.", "check_against_measurements": {"summary": "This method failed its comparison with measurements on such contacts. Against published electron barriers of 13 contacts on GaN and AlN, it was 1.16 eV off (root mean square), though studies of n-type and p-type layers differ by more than that among themselves. Within one study, the difference between two contacts was 1.00 eV off, which is worse than the 0.42 eV of predicting none. AlGaN₂, BN, most compounds and interface energies are unchecked. That comparison came before the search was made to favour stoichiometric faces, and a rerun of most of its cases was still worse than predicting none. The calculated gaps of GaN and AlN are 3.15 and 5.61 eV, against a measured 3.43 (Liu et al., MRS Proceedings) and 6.02 (Physical Review B 82, 075208, 2010). So these values are this method's, and aren't known to be a real contact's.", "properties": {}}, "notes": ["across this face the ordered alloy is a stack of pure planes, and each face is tried with only three of its four endings, so which parent compound's layer the contact meets, and a surplus of up to a plane, needn't be a preference", "on this polar face the barrier is rough, as the potential's slope in the semiconductor's middle is followed in a straight line to the face", "every interface is clean and at 0 K; the search lets the outer 3 to 4 Å of each crystal mix, which for a reactive metal can take up most or all of the contact, as that may be only 11 Å thick", "the search is short and can miss the lowest arrangement, and the barriers have no image lowering or band bending", "the k-mesh is shifted to leave out the zone's centre, so states at a band's very edge aren't sampled; a negative barrier means that the Fermi level lies in the band, and its size is rough", "VASP supplied the band edges' small steps from the k-mesh to the true extrema, and the spin–orbit shift", "the two mixed elements' chemical potentials differ as the energies of formation of AlN and GaN do, or as nearly as the contact allows", "in choosing the cells, any more or less N than a stoichiometric face has was priced at whichever end of the semiconductor's range of chemical potentials favours it least", "AlGaN₂ is an ordered crystal, which stands for the alloy with equal parts", "the search could add or remove outer atoms, so the element that meets the contact needn't be the one that usually ends this face"], "electron_barrier_eV": 1.14, "hole_barrier_eV": 3.05, "hse06_band_gap_eV": 4.18, "interface_energy_J_per_m2": 1.21, "interface_energy_with_no_reservoir_J_per_m2": 1.61, "values_are": "means over the cells", "cells_without_a_result": 0, "barrier_standard_error_eV": 0.2, "barrier_standard_error_is": "from these cells' scatter", "chemical_potentials_against_the_elements_eV": {"Al": -2.6, "Ga": -0.65, "N": -0.65, "Ca": -0.76, "Ge": -0.76}, "cells": [{"contact_face": "(111)", "contact_strains_percent": [4.2, -3.1], "area_angstrom2": 68.5, "formula": "Al32Ca20Ga40Ge17N72", "electron_barrier_eV": 1.45, "hole_barrier_eV": 2.74, "interface_energy_J_per_m2": 1.13, "rough_electron_barrier_at_the_opposite_face_eV": 1.75, "k_mesh": [4, 4, 1], "largest_force_eV_per_angstrom": 0.022, "relaxation_settled": true, "thickest_mixed_layer_angstrom": 0.0, "contact_atoms": 37, "contact_atoms_over_3.6_angstrom_from_the_semiconductors": 25, "structure_from_the_learned_potential": {"lattice_angstrom": [[-6.291, 0.0, 0.0], [3.145, -10.896, 0.0], [-3.304, 4.339, 37.333]], "species": ["Ca", "Ca", "Ge", "Ge", "Ge", "Ca", "Ca", "Ca", "Ca", "N", "N", "N", "N", "N", "N", "N", "N", "Ga", "Ga", "Ga", "Ga", "Ga", "Ga", "Ga", "Ga", "N", "N", "N", "N", "N", "N", "N", "N", "Al", "Al", "Al", "Al", "Al", "Al", "Al", "Al", "N", "N", "N", "N", "N", "N", "N", "N", "Ga", "Ga", "Ga", "Ga", "Ga", "Ga", "Ga", "Ga", "N", "N", "N", "N", "N", "N", "N", "N", "Al", "Al", "Al", "Al", "Al", "Al", "Al", "Al", "N", "N", "N", "N", "N", "N", "N", "N", "Ga", "Ga", "Ga", "Ga", "Ga", "Ga", "Ga", "Ga", "N", "N", "N", "N", "N", "N", "N", "N", "Al", "Al", "Al", "Al", "Al", "Al", "Al", "Al", "N", "N", "N", "N", "N", "N", "N", "N", "Ga", "Ga", "Ga", "Ga", "Ga", "Ga", "Ga", "Ga", "Al", "Al", "N", "N", "N", "N", "N", "N", "N", "N", "Al", "Al", "Al", "Al", "Al", "Al", "N", "N", "Ga", "Ga", "N", "N", "Ga", "N", "N", "Ga", "Ga", "Ga", "N", "Ga", "N", "Ga", "Ca", "Ge", "Ca", "Ge", "Ge", "Ca", "Ca", "Ge", "Ge", "Ge", "Ca", "Ca", "Ca", "Ca", "Ge", "Ge", "Ge", "Ge", "Ca", "Ca", "Ca", "Ca", "Ge", "Ge", "Ge", "Ge", "Ca", "Ca"], "cartesian_positions_angstrom": [[-2.972, -6.496, -15.011], [-4.547, -1.043, -14.94], [0.23, -5.861, -14.676], [-1.394, -0.498, -14.54], [-0.122, -10.581, -12.62], [-3.191, -9.348, -12.418], [-4.532, -4.547, -12.185], [-0.049, -7.354, -12.103], [-0.22, -1.829, -12.086], [-4.778, -2.754, -10.643], [-1.609, -8.186, -10.577], [1.592, -8.196, -10.572], [-3.128, 0.014, -10.621], [3.133, -10.883, -10.582], [0.05, -5.498, -10.586], [-3.171, -5.408, -10.548], [-1.554, -2.694, -10.478], [-4.713, -0.924, -9.932], [-1.616, -6.318, -9.903], [-0.006, -9.083, -9.85], [-3.126, -3.582, -9.874], [-0.03, -3.698, -9.826], [1.621, -6.386, -9.813], [-1.586, -0.881, -9.822], [-3.144, -9.069, -9.751], [-4.71, -0.908, -7.95], [-1.573, -6.353, -7.919], [-0.002, -9.088, -7.9], [-3.153, -3.623, -7.906], [0.002, -3.644, -7.884], [1.578, -6.371, -7.872], [-1.58, -0.889, -7.884], [-3.143, -9.082, -7.847], [-1.578, -2.725, -7.328], [-3.141, -5.441, -7.325], [-1.566, -8.156, -7.312], [-4.717, -2.725, -7.33], [-0.001, -5.458, -7.316], [-6.281, -0.011, -7.312], [-0.01, -10.897, -7.307], [1.566, -8.176, -7.291], [-1.571, -8.168, -5.427], [-3.144, -5.445, -5.433], [-4.72, -2.72, -5.438], [1.569, -8.176, -5.414], [-0.002, -5.45, -5.428], [-1.574, -2.722, -5.437], [-3.152, 0.0, -5.426], [0.004, -0.006, -5.429], [-3.143, -9.082, -4.757], [1.574, -6.352, -4.757], [-0.001, -3.631, -4.763], [-0.004, -9.08, -4.75], [-1.574, -6.351, -4.755], [-3.147, -3.629, -4.762], [-4.719, -0.912, -4.752], [-1.574, -0.91, -4.759], [-3.145, -9.08, -2.798], [1.573, -6.356, -2.798], [0.0, -3.632, -2.798], [0.0, -9.08, -2.798], [-1.573, -6.356, -2.798], [-3.145, -3.632, -2.798], [-4.718, -0.908, -2.798], [-1.573, -0.908, -2.798], [-1.573, -8.172, -2.226], [-3.145, -5.448, -2.226], [-4.718, -2.724, -2.226], [1.573, -8.172, -2.226], [0.0, -5.448, -2.226], [-1.573, -2.724, -2.226], [-3.145, 0.0, -2.226], [0.0, 0.0, -2.226], [-1.573, -8.172, -0.334], [-3.145, -5.448, -0.334], [-4.718, -2.724, -0.334], [1.573, -8.172, -0.334], [0.0, -5.448, -0.334], [-1.573, -2.724, -0.334], [-3.145, 0.0, -0.334], [0.0, 0.0, -0.334], [-3.145, -9.08, 0.334], [1.573, -6.356, 0.334], [0.0, -3.632, 0.334], [0.0, -9.08, 0.334], [-1.573, -6.356, 0.334], [-3.145, -3.632, 0.334], [-4.718, -0.908, 0.334], [-1.573, -0.908, 0.334], [-3.145, -9.08, 2.3], [1.573, -6.356, 2.3], [0.0, -3.632, 2.3], [0.0, -9.08, 2.3], [-1.573, -6.356, 2.3], [-3.145, -3.632, 2.3], [-4.718, -0.908, 2.3], [-1.573, -0.908, 2.3], [-1.573, -8.172, 2.872], [-3.145, -5.448, 2.872], [-4.718, -2.724, 2.872], [1.573, -8.172, 2.872], [0.0, -5.448, 2.872], [-1.573, -2.724, 2.872], [-3.145, 0.0, 2.872], [0.0, 0.0, 2.872], [-1.578, -8.184, 4.781], [-3.153, -5.444, 4.764], [-4.716, -2.718, 4.775], [1.57, -8.17, 4.77], [0.007, -5.452, 4.768], [-1.573, -2.713, 4.78], [-3.14, -0.002, 4.787], [-0.007, -0.003, 4.784], [-3.162, -9.082, 5.427], [1.579, -6.361, 5.428], [0.0, -3.633, 5.402], [0.009, -9.078, 5.423], [-1.579, -6.351, 5.391], [-3.142, -3.633, 5.415], [-4.719, -0.902, 5.42], [-1.572, -0.906, 5.445], [-6.256, 0.019, 7.989], [1.562, -8.164, 8.018], [-3.176, -9.086, 7.413], [-4.718, -0.898, 7.404], [0.002, -3.638, 7.368], [-3.131, -3.63, 7.394], [-1.586, -6.35, 7.344], [0.011, -9.08, 7.409], [-1.567, -0.901, 7.496], [1.586, -6.366, 7.414], [-4.718, -2.731, 7.912], [-1.586, -8.161, 7.867], [-0.012, -5.463, 7.896], [-1.553, -2.754, 7.952], [-3.131, -5.444, 7.956], [-3.174, 0.017, 7.966], [-1.611, -8.171, 9.71], [-4.733, -2.759, 9.778], [1.568, -6.216, 10.549], [-1.566, -0.874, 10.25], [-3.195, 0.008, 9.942], [-1.523, -2.73, 9.914], [-0.135, -9.036, 10.54], [-0.044, -5.488, 9.771], [-3.101, -5.413, 9.882], [0.051, -3.732, 10.507], [-3.156, -3.592, 10.549], [-1.565, -6.426, 10.519], [1.53, -8.143, 10.024], [-4.697, -1.05, 10.665], [0.06, 0.019, 9.978], [-3.11, -9.018, 10.61], [1.057, -7.688, 13.143], [-3.766, -2.608, 12.86], [-0.623, -2.198, 13.334], [-1.994, -8.19, 12.721], [0.922, -4.73, 12.817], [-2.222, -5.255, 13.609], [-0.68, -10.699, 13.758], [2.372, -10.185, 13.974], [-0.824, -3.514, 15.969], [0.97, -8.998, 15.883], [-3.823, -2.904, 15.957], [-2.208, -8.387, 15.928], [0.894, -5.987, 16.589], [2.58, -11.524, 16.723], [-0.531, -10.878, 16.891], [-2.25, -5.459, 16.791], [-1.915, -9.721, 18.756], [-3.577, -4.334, 18.736], [-0.417, -3.697, 18.907], [1.234, -9.139, 18.927], [-1.861, -6.812, 19.618], [-3.356, -1.398, 19.6], [-6.504, -0.728, 19.752], [-5.024, -6.213, 19.75], [1.583, -10.52, 21.754], [-0.107, -5.071, 21.688], [-3.193, -4.491, 21.885], [-1.57, -9.939, 21.794]]}, "structure_relaxed_in_r2scan": {"lattice_angstrom": [[-6.291, 0.0, 0.0], [3.145, -10.896, 0.0], [-3.247, 4.152, 37.303]], "species": ["Ca", "Ca", "Ge", "Ge", "Ge", "Ca", "Ca", "Ca", "Ca", "N", "N", "N", "N", "N", "N", "N", "N", "Ga", "Ga", "Ga", "Ga", "Ga", "Ga", "Ga", "Ga", "N", "N", "N", "N", "N", "N", "N", "N", "Al", "Al", "Al", "Al", "Al", "Al", "Al", "Al", "N", "N", "N", "N", "N", "N", "N", "N", "Ga", "Ga", "Ga", "Ga", "Ga", "Ga", "Ga", "Ga", "N", "N", "N", "N", "N", "N", "N", "N", "Al", "Al", "Al", "Al", "Al", "Al", "Al", "Al", "N", "N", "N", "N", "N", "N", "N", "N", "Ga", "Ga", "Ga", "Ga", "Ga", "Ga", "Ga", "Ga", "N", "N", "N", "N", "N", "N", "N", "N", "Al", "Al", "Al", "Al", "Al", "Al", "Al", "Al", "N", "N", "N", "N", "N", "N", "N", "N", "Ga", "Ga", "Ga", "Ga", "Ga", "Ga", "Ga", "Ga", "Al", "Al", "N", "N", "N", "N", "N", "N", "N", "N", "Al", "Al", "Al", "Al", "Al", "Al", "N", "N", "Ga", "Ga", "N", "N", "Ga", "N", "N", "Ga", "Ga", "Ga", "N", "Ga", "N", "Ga", "Ca", "Ge", "Ca", "Ge", "Ge", "Ca", "Ca", "Ge", "Ge", "Ge", "Ca", "Ca", "Ca", "Ca", "Ge", "Ge", "Ge", "Ge", "Ca", "Ca", "Ca", "Ca", "Ge", "Ge", "Ge", "Ge", "Ca", "Ca"], "cartesian_positions_angstrom": [[-3.0, -6.452, -15.037], [-4.615, -0.993, -14.977], [0.188, -5.85, -14.685], [-1.502, -0.453, -14.504], [-0.157, -10.608, -12.641], [-3.177, -9.325, -12.421], [-4.505, -4.528, -12.198], [-0.059, -7.365, -12.112], [-0.215, -1.812, -12.092], [-4.774, -2.757, -10.622], [-1.609, -8.182, -10.556], [1.594, -8.197, -10.562], [-3.132, 0.009, -10.606], [3.135, -10.88, -10.568], [0.053, -5.5, -10.58], [-3.169, -5.407, -10.537], [-1.545, -2.696, -10.475], [-4.708, -0.924, -9.931], [-1.614, -6.316, -9.906], [-0.005, -9.092, -9.856], [-3.119, -3.58, -9.874], [-0.028, -3.702, -9.83], [1.622, -6.387, -9.818], [-1.59, -0.88, -9.826], [-3.146, -9.069, -9.75], [-4.712, -0.91, -7.936], [-1.572, -6.351, -7.908], [-0.003, -9.087, -7.892], [-3.151, -3.623, -7.895], [0.003, -3.645, -7.873], [1.578, -6.37, -7.861], [-1.579, -0.891, -7.876], [-3.144, -9.083, -7.838], [-1.575, -2.725, -7.331], [-3.141, -5.441, -7.327], [-1.565, -8.155, -7.316], [-4.717, -2.725, -7.331], [-0.001, -5.458, -7.316], [-6.282, -0.012, -7.314], [-0.01, -10.897, -7.31], [1.565, -8.175, -7.295], [-1.57, -8.168, -5.421], [-3.143, -5.444, -5.425], [-4.719, -2.72, -5.43], [1.57, -8.176, -5.408], [-0.0, -5.45, -5.419], [-1.573, -2.721, -5.429], [-3.15, 0.0, -5.42], [0.005, -0.005, -5.422], [-3.142, -9.082, -4.762], [1.575, -6.353, -4.762], [-0.0, -3.631, -4.767], [-0.004, -9.08, -4.755], [-1.573, -6.351, -4.759], [-3.146, -3.629, -4.766], [-4.718, -0.912, -4.756], [-1.573, -0.909, -4.763], [-3.145, -9.08, -2.798], [1.573, -6.356, -2.798], [0.0, -3.632, -2.798], [0.0, -9.08, -2.798], [-1.573, -6.356, -2.798], [-3.145, -3.632, -2.798], [-4.718, -0.908, -2.798], [-1.573, -0.908, -2.798], [-1.573, -8.172, -2.226], [-3.145, -5.448, -2.226], [-4.718, -2.724, -2.226], [1.573, -8.172, -2.226], [0.0, -5.448, -2.226], [-1.573, -2.724, -2.226], [-3.145, 0.0, -2.226], [0.0, 0.0, -2.226], [-1.573, -8.172, -0.334], [-3.145, -5.448, -0.334], [-4.718, -2.724, -0.334], [1.573, -8.172, -0.334], [0.0, -5.448, -0.334], [-1.573, -2.724, -0.334], [-3.145, 0.0, -0.334], [0.0, 0.0, -0.334], [-3.145, -9.08, 0.334], [1.573, -6.356, 0.334], [0.0, -3.632, 0.334], [0.0, -9.08, 0.334], [-1.573, -6.356, 0.334], [-3.145, -3.632, 0.334], [-4.718, -0.908, 0.334], [-1.573, -0.908, 0.334], [-3.145, -9.08, 2.3], [1.573, -6.356, 2.3], [0.0, -3.632, 2.3], [0.0, -9.08, 2.3], [-1.573, -6.356, 2.3], [-3.145, -3.632, 2.3], [-4.718, -0.908, 2.3], [-1.573, -0.908, 2.3], [-1.573, -8.172, 2.872], [-3.145, -5.448, 2.872], [-4.718, -2.724, 2.872], [1.573, -8.172, 2.872], [0.0, -5.448, 2.872], [-1.573, -2.724, 2.872], [-3.145, 0.0, 2.872], [0.0, 0.0, 2.872], [-1.576, -8.184, 4.774], [-3.154, -5.436, 4.757], [-4.714, -2.712, 4.773], [1.572, -8.166, 4.76], [0.009, -5.445, 4.763], [-1.573, -2.711, 4.765], [-3.14, -0.0, 4.774], [-0.006, -0.002, 4.771], [-3.165, -9.087, 5.433], [1.581, -6.359, 5.432], [-0.003, -3.622, 5.413], [0.015, -9.082, 5.432], [-1.58, -6.348, 5.387], [-3.137, -3.623, 5.429], [-4.72, -0.893, 5.439], [-1.571, -0.904, 5.457], [-6.287, 0.012, 8.03], [1.572, -8.156, 8.035], [-3.18, -9.086, 7.398], [-4.722, -0.891, 7.411], [-0.006, -3.626, 7.366], [-3.126, -3.616, 7.395], [-1.587, -6.345, 7.32], [0.023, -9.08, 7.4], [-1.57, -0.898, 7.442], [1.588, -6.358, 7.403], [-4.72, -2.725, 7.924], [-1.584, -8.162, 7.85], [-0.017, -5.456, 7.894], [-1.553, -2.711, 8.004], [-3.125, -5.433, 7.967], [-3.15, 0.007, 8.004], [-1.599, -8.158, 9.666], [-4.731, -2.764, 9.786], [1.562, -6.188, 10.559], [-1.579, -0.826, 10.69], [-3.174, 0.013, 9.933], [-1.518, -2.687, 9.939], [-0.126, -9.031, 10.508], [-0.051, -5.489, 9.746], [-3.099, -5.405, 9.873], [0.034, -3.731, 10.492], [-3.13, -3.58, 10.556], [-1.558, -6.424, 10.532], [1.557, -8.132, 10.042], [-4.711, -1.018, 10.596], [0.03, 0.027, 9.966], [-3.055, -9.022, 10.608], [1.395, -7.863, 13.037], [-3.811, -2.707, 12.865], [-0.718, -2.291, 13.331], [-1.761, -8.031, 12.613], [0.923, -4.851, 12.793], [-2.178, -5.292, 13.648], [-0.791, -10.765, 13.67], [2.288, -10.44, 14.123], [-0.858, -3.632, 15.996], [0.938, -9.148, 15.814], [-3.854, -3.002, 15.958], [-2.248, -8.493, 15.883], [0.862, -6.094, 16.535], [2.503, -11.678, 16.772], [-0.614, -10.935, 16.87], [-2.303, -5.609, 16.764], [-1.97, -9.819, 18.76], [-3.554, -4.463, 18.716], [-0.43, -3.828, 18.913], [1.19, -9.246, 18.923], [-1.894, -6.937, 19.6], [-3.384, -1.515, 19.55], [-6.551, -0.818, 19.76], [-5.052, -6.318, 19.732], [1.574, -10.665, 21.794], [-0.098, -5.211, 21.713], [-3.17, -4.63, 21.831], [-1.585, -10.075, 21.799]]}}, {"contact_face": "(110)", "contact_strains_percent": [4.7, -6.9], "area_angstrom2": 68.5, "formula": "Al32Ca21Ga40Ge18N72", "electron_barrier_eV": 0.76, "hole_barrier_eV": 3.43, "interface_energy_J_per_m2": 1.27, "rough_electron_barrier_at_the_opposite_face_eV": 1.13, "k_mesh": [6, 2, 1], "largest_force_eV_per_angstrom": 0.064, "relaxation_settled": true, "thickest_mixed_layer_angstrom": 0.0, "contact_atoms": 39, "contact_atoms_over_3.6_angstrom_from_the_semiconductors": 26, "structure_from_the_learned_potential": {"lattice_angstrom": [[0.0, 5.448, 0.0], [-12.582, 0.0, 0.0], [-4.169, -1.051, 36.954]], "species": ["Ge", "Ge", "Ge", "Ge", "Ge", "Ge", "Ca", "Ca", "Ca", "Ca", "Ca", "Ca", "N", "N", "N", "N", "N", "N", "N", "N", "Ga", "Ga", "Ga", "Ga", "Ga", "Ga", "Ga", "Ga", "N", "N", "N", "N", "N", "N", "N", "N", "Al", "Al", "Al", "Al", "Al", "Al", "Al", "Al", "N", "N", "N", "N", "N", "N", "N", "N", "Ga", "Ga", "Ga", "Ga", "Ga", "Ga", "Ga", "Ga", "N", "N", "N", "N", "N", "N", "N", "N", "Al", "Al", "Al", "Al", "Al", "Al", "Al", "Al", "N", "N", "N", "N", "N", "N", "N", "N", "Ga", "Ga", "Ga", "Ga", "Ga", "Ga", "Ga", "Ga", "N", "N", "N", "N", "N", "N", "N", "N", "Al", "Al", "Al", "Al", "Al", "Al", "Al", "Al", "N", "N", "N", "N", "N", "N", "N", "N", "Ga", "Ga", "Ga", "Ga", "Ga", "Ga", "Ga", "Ga", "Al", "Al", "Al", "N", "N", "Al", "N", "N", "N", "N", "N", "N", "Al", "Al", "Al", "Al", "Ga", "Ga", "N", "N", "Ga", "Ga", "N", "N", "Ga", "N", "N", "N", "N", "Ga", "Ga", "Ga", "Ca", "Ca", "Ca", "Ge", "Ge", "Ge", "Ge", "Ge", "Ge", "Ca", "Ca", "Ca", "Ca", "Ca", "Ca", "Ge", "Ge", "Ge", "Ge", "Ge", "Ge", "Ca", "Ca", "Ca", "Ca", "Ca", "Ca"], "cartesian_positions_angstrom": [[-8.954, 2.076, -14.779], [-0.496, 2.078, -14.748], [-4.739, 2.072, -14.664], [-11.009, 3.678, -14.471], [-6.877, 3.713, -14.413], [-2.588, 3.701, -14.364], [-2.452, 1.174, -12.52], [-7.002, 1.176, -12.532], [-11.014, 0.995, -12.484], [-4.738, 4.103, -12.315], [-0.33, 3.71, -12.217], [-9.112, 3.711, -12.228], [-11.011, 2.69, -10.701], [-9.429, 5.432, -10.68], [-0.012, 5.432, -10.672], [-6.242, 0.021, -10.586], [-3.199, 0.022, -10.573], [-7.843, 2.691, -10.588], [-1.596, 2.691, -10.575], [-4.719, 2.791, -10.45], [-11.01, 4.509, -9.901], [-0.023, 1.776, -9.881], [-9.416, 1.776, -9.886], [-7.79, 4.548, -9.87], [-1.65, 4.548, -9.863], [-6.254, 1.843, -9.816], [-3.184, 1.845, -9.809], [-4.719, 4.604, -9.702], [-11.008, 4.528, -7.956], [-12.576, 1.805, -7.935], [-9.441, 1.805, -7.94], [-7.859, 4.542, -7.923], [-1.576, 4.543, -7.917], [-6.294, 1.817, -7.872], [-3.143, 1.818, -7.866], [-4.719, 4.559, -7.804], [-11.008, 2.713, -7.342], [-9.439, 5.44, -7.34], [0.003, 5.44, -7.337], [-1.565, 2.723, -7.322], [-7.871, 2.723, -7.325], [-4.719, 2.722, -7.28], [-6.306, 0.012, -7.276], [-3.132, 0.012, -7.274], [-9.443, -0.001, -5.453], [-11.01, 2.724, -5.455], [-6.304, 5.45, -5.406], [-7.875, 2.726, -5.44], [-3.136, 5.45, -5.405], [-4.72, 2.723, -5.407], [0.005, -0.002, -5.452], [-1.564, 2.726, -5.438], [-11.009, 4.537, -4.763], [-12.578, 1.814, -4.762], [-7.875, 4.539, -4.753], [-9.441, 1.814, -4.763], [-4.72, 4.544, -4.748], [-6.3, 1.822, -4.749], [-1.563, 4.539, -4.752], [-3.139, 1.822, -4.748], [-11.009, 4.54, -2.798], [-12.582, 1.816, -2.798], [-7.864, 4.54, -2.798], [-9.436, 1.816, -2.798], [-4.718, 4.54, -2.798], [-6.291, 1.816, -2.798], [-1.573, 4.54, -2.798], [-3.145, 1.816, -2.798], [-9.436, 0.0, -2.226], [-11.009, 2.724, -2.226], [-6.291, 5.448, -2.226], [-7.864, 2.724, -2.226], [-3.145, 5.448, -2.226], [-4.718, 2.724, -2.226], [0.0, 0.0, -2.226], [-1.573, 2.724, -2.226], [-9.436, 0.0, -0.334], [-11.009, 2.724, -0.334], [-6.291, 5.448, -0.334], [-7.864, 2.724, -0.334], [-3.145, 5.448, -0.334], [-4.718, 2.724, -0.334], [0.0, 0.0, -0.334], [-1.573, 2.724, -0.334], [-11.009, 4.54, 0.334], [-12.582, 1.816, 0.334], [-7.864, 4.54, 0.334], [-9.436, 1.816, 0.334], [-4.718, 4.54, 0.334], [-6.291, 1.816, 0.334], [-1.573, 4.54, 0.334], [-3.145, 1.816, 0.334], [-11.009, 4.54, 2.3], [-12.582, 1.816, 2.3], [-7.864, 4.54, 2.3], [-9.436, 1.816, 2.3], [-4.718, 4.54, 2.3], [-6.291, 1.816, 2.3], [-1.573, 4.54, 2.3], [-3.145, 1.816, 2.3], [-9.436, 0.0, 2.872], [-11.009, 2.724, 2.872], [-6.291, 5.448, 2.872], [-7.864, 2.724, 2.872], [-3.145, 5.448, 2.872], [-4.718, 2.724, 2.872], [0.0, 0.0, 2.872], [-1.573, 2.724, 2.872], [-9.425, 0.008, 4.78], [-11.01, 2.719, 4.809], [-6.278, 5.448, 4.77], [-7.857, 2.722, 4.792], [-3.16, 5.447, 4.77], [-4.719, 2.729, 4.777], [-0.014, 0.008, 4.78], [-1.581, 2.723, 4.792], [-11.01, 4.564, 5.364], [-12.603, 1.817, 5.402], [-7.836, 4.547, 5.405], [-9.417, 1.817, 5.402], [-4.719, 4.535, 5.45], [-6.269, 1.804, 5.43], [-1.602, 4.548, 5.405], [-3.168, 1.804, 5.428], [-11.008, 2.813, 7.826], [-1.667, 2.761, 7.91], [-7.769, 2.761, 7.91], [-1.594, 4.55, 7.375], [-7.841, 4.55, 7.375], [-4.718, 2.714, 8.004], [-4.718, 4.528, 7.429], [-11.008, 4.581, 7.331], [-12.591, 1.823, 7.499], [-9.426, 1.822, 7.497], [-3.167, 1.79, 7.408], [-6.269, 1.79, 7.408], [-0.02, 5.384, 7.912], [-9.415, 5.384, 7.914], [-3.162, 5.436, 8.02], [-6.273, 5.436, 8.021], [-12.558, 1.844, 9.812], [-9.462, 1.842, 9.816], [-0.002, -0.022, 9.852], [-9.435, -0.024, 9.855], [-3.13, 1.805, 10.652], [-6.311, 1.805, 10.653], [-3.131, 5.385, 9.937], [-6.311, 5.384, 9.937], [-11.011, 4.664, 10.727], [-4.719, 2.695, 9.889], [-7.863, 2.757, 9.816], [-1.577, 2.761, 9.817], [-11.009, 2.873, 9.825], [-1.568, 4.498, 10.666], [-7.87, 4.494, 10.67], [-4.721, 4.478, 10.652], [-0.985, 1.495, 12.546], [-8.46, 1.487, 12.552], [-4.723, 1.57, 12.923], [-0.869, 4.193, 13.323], [-8.565, 4.185, 13.326], [-4.718, 4.263, 13.512], [-11.015, -0.016, 13.255], [-6.734, 0.123, 14.482], [-2.708, 0.127, 14.477], [-11.003, 2.868, 15.114], [-2.666, 2.858, 15.592], [-6.771, 2.856, 15.604], [-4.718, -0.05, 16.712], [-0.549, -0.055, 16.494], [-8.866, -0.051, 16.526], [-4.721, 2.627, 17.926], [-0.471, 2.602, 17.762], [-8.936, 2.604, 17.801], [-6.851, 4.095, 18.48], [-2.572, 4.088, 18.445], [-11.0, 4.141, 18.243], [-6.824, 1.319, 19.834], [-2.592, 1.315, 19.755], [-10.992, 1.326, 19.741], [-4.702, 3.873, 20.786], [-0.504, 3.875, 20.724], [-8.905, 3.868, 20.789]]}, "structure_relaxed_in_r2scan": {"lattice_angstrom": [[0.0, 5.448, 0.0], [-12.582, 0.0, 0.0], [-4.16, -1.104, 37.159]], "species": ["Ge", "Ge", "Ge", "Ge", "Ge", "Ge", "Ca", "Ca", "Ca", "Ca", "Ca", "Ca", "N", "N", "N", "N", "N", "N", "N", "N", "Ga", "Ga", "Ga", "Ga", "Ga", "Ga", "Ga", "Ga", "N", "N", "N", "N", "N", "N", "N", "N", "Al", "Al", "Al", "Al", "Al", "Al", "Al", "Al", "N", "N", "N", "N", "N", "N", "N", "N", "Ga", "Ga", "Ga", "Ga", "Ga", "Ga", "Ga", "Ga", "N", "N", "N", "N", "N", "N", "N", "N", "Al", "Al", "Al", "Al", "Al", "Al", "Al", "Al", "N", "N", "N", "N", "N", "N", "N", "N", "Ga", "Ga", "Ga", "Ga", "Ga", "Ga", "Ga", "Ga", "N", "N", "N", "N", "N", "N", "N", "N", "Al", "Al", "Al", "Al", "Al", "Al", "Al", "Al", "N", "N", "N", "N", "N", "N", "N", "N", "Ga", "Ga", "Ga", "Ga", "Ga", "Ga", "Ga", "Ga", "Al", "Al", "Al", "N", "N", "Al", "N", "N", "N", "N", "N", "N", "Al", "Al", "Al", "Al", "Ga", "Ga", "N", "N", "Ga", "Ga", "N", "N", "Ga", "N", "N", "N", "N", "Ga", "Ga", "Ga", "Ca", "Ca", "Ca", "Ge", "Ge", "Ge", "Ge", "Ge", "Ge", "Ca", "Ca", "Ca", "Ca", "Ca", "Ca", "Ge", "Ge", "Ge", "Ge", "Ge", "Ge", "Ca", "Ca", "Ca", "Ca", "Ca", "Ca"], "cartesian_positions_angstrom": [[-8.96, 2.119, -14.781], [-0.495, 2.132, -14.75], [-4.74, 2.114, -14.678], [-11.012, 3.746, -14.465], [-6.885, 3.751, -14.432], [-2.586, 3.754, -14.356], [-2.486, 1.184, -12.566], [-6.978, 1.181, -12.582], [-11.018, 1.02, -12.555], [-4.743, 4.098, -12.338], [-0.343, 3.729, -12.23], [-9.106, 3.727, -12.241], [-11.009, 2.687, -10.68], [-9.426, 5.425, -10.643], [-0.01, 5.426, -10.635], [-6.244, 0.029, -10.564], [-3.194, 0.033, -10.551], [-7.843, 2.699, -10.564], [-1.592, 2.7, -10.547], [-4.718, 2.796, -10.438], [-11.009, 4.509, -9.909], [-0.02, 1.776, -9.891], [-9.416, 1.776, -9.897], [-7.79, 4.552, -9.873], [-1.648, 4.554, -9.865], [-6.254, 1.845, -9.824], [-3.182, 1.848, -9.814], [-4.718, 4.609, -9.713], [-11.008, 4.524, -7.938], [-12.575, 1.805, -7.918], [-9.441, 1.805, -7.924], [-7.859, 4.542, -7.905], [-1.577, 4.543, -7.898], [-6.293, 1.818, -7.857], [-3.144, 1.819, -7.85], [-4.719, 4.559, -7.798], [-11.008, 2.712, -7.345], [-9.44, 5.44, -7.344], [0.004, 5.44, -7.342], [-1.565, 2.723, -7.328], [-7.871, 2.723, -7.331], [-4.719, 2.723, -7.289], [-6.305, 0.012, -7.282], [-3.132, 0.012, -7.28], [-9.441, -0.002, -5.442], [-11.008, 2.723, -5.442], [-6.301, 5.449, -5.398], [-7.873, 2.725, -5.43], [-3.136, 5.448, -5.396], [-4.719, 2.722, -5.4], [0.006, -0.003, -5.44], [-1.563, 2.724, -5.428], [-11.008, 4.536, -4.768], [-12.577, 1.812, -4.768], [-7.874, 4.537, -4.759], [-9.44, 1.812, -4.768], [-4.719, 4.542, -4.755], [-6.298, 1.821, -4.756], [-1.562, 4.537, -4.759], [-3.138, 1.821, -4.756], [-11.009, 4.54, -2.798], [-12.582, 1.816, -2.798], [-7.864, 4.54, -2.798], [-9.436, 1.816, -2.798], [-4.718, 4.54, -2.798], [-6.291, 1.816, -2.798], [-1.573, 4.54, -2.798], [-3.145, 1.816, -2.798], [-9.436, 0.0, -2.226], [-11.009, 2.724, -2.226], [-6.291, 5.448, -2.226], [-7.864, 2.724, -2.226], [-3.145, 5.448, -2.226], [-4.718, 2.724, -2.226], [0.0, 0.0, -2.226], [-1.573, 2.724, -2.226], [-9.436, 0.0, -0.334], [-11.009, 2.724, -0.334], [-6.291, 5.448, -0.334], [-7.864, 2.724, -0.334], [-3.145, 5.448, -0.334], [-4.718, 2.724, -0.334], [0.0, 0.0, -0.334], [-1.573, 2.724, -0.334], [-11.009, 4.54, 0.334], [-12.582, 1.816, 0.334], [-7.864, 4.54, 0.334], [-9.436, 1.816, 0.334], [-4.718, 4.54, 0.334], [-6.291, 1.816, 0.334], [-1.573, 4.54, 0.334], [-3.145, 1.816, 0.334], [-11.009, 4.54, 2.3], [-12.582, 1.816, 2.3], [-7.864, 4.54, 2.3], [-9.436, 1.816, 2.3], [-4.718, 4.54, 2.3], [-6.291, 1.816, 2.3], [-1.573, 4.54, 2.3], [-3.145, 1.816, 2.3], [-9.436, 0.0, 2.872], [-11.009, 2.724, 2.872], [-6.291, 5.448, 2.872], [-7.864, 2.724, 2.872], [-3.145, 5.448, 2.872], [-4.718, 2.724, 2.872], [0.0, 0.0, 2.872], [-1.573, 2.724, 2.872], [-9.426, 0.001, 4.763], [-11.009, 2.715, 4.782], [-6.284, 5.444, 4.761], [-7.857, 2.718, 4.772], [-3.153, 5.444, 4.761], [-4.718, 2.721, 4.767], [-0.011, 0.001, 4.764], [-1.579, 2.718, 4.772], [-11.009, 4.554, 5.383], [-12.599, 1.811, 5.425], [-7.843, 4.538, 5.424], [-9.419, 1.811, 5.425], [-4.718, 4.533, 5.453], [-6.276, 1.803, 5.446], [-1.593, 4.538, 5.424], [-3.16, 1.802, 5.446], [-11.008, 2.785, 7.852], [-1.637, 2.742, 7.964], [-7.801, 2.741, 7.965], [-1.587, 4.535, 7.378], [-7.85, 4.535, 7.378], [-4.719, 2.719, 8.022], [-4.718, 4.531, 7.405], [-11.009, 4.567, 7.33], [-12.593, 1.812, 7.433], [-9.425, 1.812, 7.432], [-3.158, 1.793, 7.404], [-6.28, 1.793, 7.404], [-0.015, 5.395, 7.945], [-9.421, 5.396, 7.946], [-3.159, 5.428, 8.038], [-6.278, 5.428, 8.038], [-12.535, 1.833, 9.99], [-9.484, 1.832, 9.999], [0.007, -0.025, 9.854], [-9.444, -0.025, 9.854], [-3.161, 1.802, 10.69], [-6.276, 1.801, 10.689], [-3.128, 5.385, 9.922], [-6.309, 5.385, 9.921], [-11.009, 4.635, 10.765], [-4.719, 2.721, 9.876], [-7.881, 2.745, 9.864], [-1.557, 2.745, 9.863], [-11.009, 2.865, 9.772], [-1.569, 4.522, 10.712], [-7.868, 4.522, 10.713], [-4.719, 4.502, 10.714], [-1.089, 1.655, 12.696], [-8.341, 1.655, 12.704], [-4.719, 1.697, 13.051], [-0.813, 4.36, 13.377], [-8.622, 4.361, 13.381], [-4.718, 4.387, 13.647], [-11.006, 0.164, 13.203], [-6.726, 0.197, 14.638], [-2.71, 0.199, 14.628], [-10.999, 2.934, 15.162], [-2.661, 2.929, 15.749], [-6.769, 2.928, 15.764], [-4.714, -0.0, 16.874], [-0.556, -0.004, 16.642], [-8.854, 0.003, 16.678], [-4.715, 2.68, 18.106], [-0.478, 2.628, 17.934], [-8.923, 2.634, 17.975], [-6.841, 4.145, 18.667], [-2.574, 4.136, 18.63], [-10.998, 4.153, 18.361], [-6.813, 1.348, 19.99], [-2.594, 1.342, 19.922], [-10.992, 1.321, 19.877], [-4.699, 3.899, 20.964], [-0.506, 3.888, 20.892], [-8.894, 3.88, 20.958]]}}, {"contact_face": "(110)", "contact_strains_percent": [4.7, -6.9], "area_angstrom2": 68.5, "formula": "Al32Ca24Ga32Ge18N66", "electron_barrier_eV": 1.21, "hole_barrier_eV": 2.97, "interface_energy_J_per_m2": 1.22, "rough_electron_barrier_at_the_opposite_face_eV": 1.03, "k_mesh": [6, 2, 1], "largest_force_eV_per_angstrom": 0.18, "relaxation_settled": true, "thickest_mixed_layer_angstrom": 0.0, "contact_atoms": 42, "contact_atoms_over_3.6_angstrom_from_the_semiconductors": 30, "structure_from_the_learned_potential": {"lattice_angstrom": [[0.0, 5.448, 0.0], [-12.582, 0.0, 0.0], [0.813, -0.617, 36.177]], "species": ["Ge", "Ge", "Ge", "Ge", "Ge", "Ge", "Ca", "Ca", "Ca", "Ca", "Ca", "Ca", "N", "N", "N", "N", "N", "N", "N", "N", "Ga", "Ga", "Ga", "Ga", "Ga", "Ga", "Ga", "Ga", "N", "N", "N", "N", "N", "N", "N", "N", "Al", "Al", "Al", "Al", "Al", "Al", "Al", "Al", "N", "N", "N", "N", "N", "N", "N", "N", "Ga", "Ga", "Ga", "Ga", "Ga", "Ga", "Ga", "Ga", "N", "N", "N", "N", "N", "N", "N", "N", "Al", "Al", "Al", "Al", "Al", "Al", "Al", "Al", "N", "N", "N", "N", "N", "N", "N", "N", "Ga", "Ga", "Ga", "Ga", "Ga", "Ga", "Ga", "Ga", "N", "N", "N", "N", "N", "N", "N", "N", "Al", "Al", "Al", "Al", "Al", "Al", "Al", "Al", "N", "N", "N", "N", "N", "N", "N", "N", "Ga", "Ga", "Ga", "Ga", "Ga", "Ga", "Ga", "Ga", "Al", "Al", "N", "N", "Al", "Al", "Al", "Al", "N", "N", "N", "N", "N", "N", "Al", "Al", "N", "N", "Ca", "Ca", "Ca", "Ca", "Ca", "Ca", "Ge", "Ge", "Ge", "Ge", "Ge", "Ge", "Ca", "Ca", "Ca", "Ca", "Ca", "Ca", "Ge", "Ge", "Ge", "Ge", "Ge", "Ge", "Ca", "Ca", "Ca", "Ca", "Ca", "Ca"], "cartesian_positions_angstrom": [[-11.003, 0.314, -14.759], [-6.79, 0.311, -14.734], [-2.639, 0.314, -14.726], [-4.715, 4.154, -14.504], [-0.555, 4.13, -14.394], [-8.869, 4.123, -14.408], [-0.627, 1.247, -12.546], [-8.793, 1.244, -12.548], [-4.714, 0.973, -12.377], [-10.998, 4.157, -12.273], [-2.8, 3.765, -12.284], [-6.628, 3.764, -12.284], [-4.72, 2.696, -10.709], [-6.293, 5.42, -10.649], [-3.147, 5.42, -10.647], [-1.549, 2.698, -10.612], [-7.89, 2.697, -10.615], [-12.53, 0.029, -10.574], [-9.491, 0.027, -10.577], [-11.011, 2.781, -10.457], [-3.115, 1.782, -9.892], [-6.323, 1.781, -9.893], [-4.719, 4.498, -9.883], [-1.502, 4.552, -9.877], [-7.936, 4.551, -9.878], [-9.47, 1.842, -9.811], [-12.55, 1.843, -9.808], [-11.011, 4.606, -9.689], [-3.148, 1.808, -7.943], [-6.288, 1.808, -7.944], [-4.718, 4.524, -7.942], [-1.567, 4.541, -7.924], [-7.869, 4.541, -7.925], [-9.432, 1.819, -7.869], [-0.003, 1.819, -7.867], [-11.009, 4.557, -7.797], [-3.147, 5.441, -7.342], [-6.289, 5.441, -7.342], [-4.718, 2.711, -7.341], [-1.581, 2.726, -7.322], [-7.855, 2.726, -7.323], [-11.008, 2.72, -7.277], [-9.418, 0.01, -7.275], [-0.018, 0.01, -7.274], [-9.426, 0.002, -5.405], [-11.01, 2.722, -5.405], [-6.288, 5.447, -5.454], [-7.855, 2.727, -5.438], [-3.151, 5.447, -5.454], [-4.719, 2.722, -5.453], [-0.012, 0.002, -5.405], [-1.584, 2.726, -5.438], [-11.01, 4.544, -4.749], [-12.591, 1.822, -4.749], [-7.853, 4.539, -4.753], [-9.429, 1.822, -4.749], [-4.719, 4.537, -4.767], [-6.287, 1.813, -4.763], [-1.585, 4.539, -4.754], [-3.151, 1.813, -4.763], [-11.009, 4.54, -2.798], [-12.582, 1.816, -2.798], [-7.864, 4.54, -2.798], [-9.436, 1.816, -2.798], [-4.718, 4.54, -2.798], [-6.291, 1.816, -2.798], [-1.573, 4.54, -2.798], [-3.145, 1.816, -2.798], [-9.436, 0.0, -2.226], [-11.009, 2.724, -2.226], [-6.291, 5.448, -2.226], [-7.864, 2.724, -2.226], [-3.145, 5.448, -2.226], [-4.718, 2.724, -2.226], [0.0, 0.0, -2.226], [-1.573, 2.724, -2.226], [-9.436, 0.0, -0.334], [-11.009, 2.724, -0.334], [-6.291, 5.448, -0.334], [-7.864, 2.724, -0.334], [-3.145, 5.448, -0.334], [-4.718, 2.724, -0.334], [0.0, 0.0, -0.334], [-1.573, 2.724, -0.334], [-11.009, 4.54, 0.334], [-12.582, 1.816, 0.334], [-7.864, 4.54, 0.334], [-9.436, 1.816, 0.334], [-4.718, 4.54, 0.334], [-6.291, 1.816, 0.334], [-1.573, 4.54, 0.334], [-3.145, 1.816, 0.334], [-11.009, 4.54, 2.3], [-12.582, 1.816, 2.3], [-7.864, 4.54, 2.3], [-9.436, 1.816, 2.3], [-4.718, 4.54, 2.3], [-6.291, 1.816, 2.3], [-1.573, 4.54, 2.3], [-3.145, 1.816, 2.3], [-9.436, 0.0, 2.872], [-11.009, 2.724, 2.872], [-6.291, 5.448, 2.872], [-7.864, 2.724, 2.872], [-3.145, 5.448, 2.872], [-4.718, 2.724, 2.872], [0.0, 0.0, 2.872], [-1.573, 2.724, 2.872], [-9.446, 0.009, 4.779], [-11.007, 2.721, 4.81], [-6.291, 5.445, 4.716], [-7.887, 2.751, 4.744], [-3.143, 5.455, 4.788], [-4.717, 2.713, 4.776], [0.006, -0.002, 4.803], [-1.582, 2.705, 4.932], [-10.994, 4.542, 5.46], [-12.529, 1.788, 5.477], [-7.856, 4.568, 5.36], [-9.412, 1.814, 5.414], [-4.739, 4.534, 5.364], [-6.32, 1.808, 5.448], [-1.573, 4.587, 5.46], [-3.216, 1.787, 5.464], [-3.228, -0.166, 8.141], [-9.314, 5.393, 8.03], [-4.803, 4.672, 7.283], [-1.59, 4.539, 7.449], [-6.252, 0.393, 7.624], [-7.494, 2.698, 7.574], [-1.57, 2.695, 7.638], [-10.784, 2.743, 8.008], [-10.933, 4.542, 7.421], [-7.72, 4.577, 7.373], [-9.227, 1.818, 7.436], [-3.214, 1.797, 7.736], [-12.506, 1.799, 7.622], [-6.2, 1.999, 8.879], [0.05, 5.312, 8.187], [-4.672, 3.096, 8.293], [0.014, 5.116, 9.998], [-3.796, 4.197, 9.728], [-8.058, 1.957, 10.481], [-3.871, 1.972, 10.674], [0.204, 1.892, 10.509], [-1.82, 4.696, 11.286], [-10.556, 4.75, 11.105], [-5.693, 4.694, 11.337], [-10.232, 2.044, 12.77], [-5.979, 2.049, 12.854], [-1.782, 2.034, 12.832], [-8.094, 5.91, 13.144], [-3.885, 0.524, 13.373], [0.299, 0.567, 13.439], [0.299, 3.344, 14.715], [-3.885, 3.323, 14.727], [-8.108, 3.311, 14.629], [-1.779, 0.791, 15.735], [-6.004, 0.778, 15.692], [-10.19, 0.788, 15.696], [-1.791, 3.576, 17.093], [-6.01, 3.58, 17.075], [-10.186, 3.582, 17.077], [0.31, 2.072, 17.611], [-3.907, 2.059, 17.573], [-8.097, 2.053, 17.549], [0.3, 4.859, 19.015], [-3.9, 4.856, 18.955], [-8.094, 4.854, 18.997], [-1.8, 2.288, 19.958], [-5.994, 2.284, 19.943], [-10.187, 2.309, 19.981]]}, "structure_relaxed_in_r2scan": {"lattice_angstrom": [[0.0, 5.448, 0.0], [-12.582, 0.0, 0.0], [0.718, -0.789, 36.246]], "species": ["Ge", "Ge", "Ge", "Ge", "Ge", "Ge", "Ca", "Ca", "Ca", "Ca", "Ca", "Ca", "N", "N", "N", "N", "N", "N", "N", "N", "Ga", "Ga", "Ga", "Ga", "Ga", "Ga", "Ga", "Ga", "N", "N", "N", "N", "N", "N", "N", "N", "Al", "Al", "Al", "Al", "Al", "Al", "Al", "Al", "N", "N", "N", "N", "N", "N", "N", "N", "Ga", "Ga", "Ga", "Ga", "Ga", "Ga", "Ga", "Ga", "N", "N", "N", "N", "N", "N", "N", "N", "Al", "Al", "Al", "Al", "Al", "Al", "Al", "Al", "N", "N", "N", "N", "N", "N", "N", "N", "Ga", "Ga", "Ga", "Ga", "Ga", "Ga", "Ga", "Ga", "N", "N", "N", "N", "N", "N", "N", "N", "Al", "Al", "Al", "Al", "Al", "Al", "Al", "Al", "N", "N", "N", "N", "N", "N", "N", "N", "Ga", "Ga", "Ga", "Ga", "Ga", "Ga", "Ga", "Ga", "Al", "Al", "N", "N", "Al", "Al", "Al", "Al", "N", "N", "N", "N", "N", "N", "Al", "Al", "N", "N", "Ca", "Ca", "Ca", "Ca", "Ca", "Ca", "Ge", "Ge", "Ge", "Ge", "Ge", "Ge", "Ca", "Ca", "Ca", "Ca", "Ca", "Ca", "Ge", "Ge", "Ge", "Ge", "Ge", "Ge", "Ca", "Ca", "Ca", "Ca", "Ca", "Ca"], "cartesian_positions_angstrom": [[-11.004, 0.309, -14.76], [-6.803, 0.297, -14.736], [-2.633, 0.292, -14.733], [-4.72, 4.129, -14.483], [-0.556, 4.114, -14.385], [-8.876, 4.113, -14.399], [-0.61, 1.265, -12.578], [-8.822, 1.264, -12.582], [-4.718, 1.028, -12.455], [-11.005, 4.163, -12.289], [-2.791, 3.794, -12.287], [-6.645, 3.795, -12.289], [-4.718, 2.693, -10.684], [-6.292, 5.42, -10.62], [-3.144, 5.42, -10.62], [-1.551, 2.703, -10.588], [-7.885, 2.703, -10.589], [-12.531, 0.033, -10.555], [-9.486, 0.032, -10.558], [-11.009, 2.784, -10.448], [-3.118, 1.783, -9.898], [-6.318, 1.783, -9.898], [-4.718, 4.501, -9.892], [-1.502, 4.554, -9.874], [-7.934, 4.554, -9.874], [-9.467, 1.844, -9.814], [-12.551, 1.845, -9.812], [-11.009, 4.606, -9.697], [-3.149, 1.808, -7.925], [-6.288, 1.808, -7.926], [-4.718, 4.524, -7.927], [-1.567, 4.541, -7.905], [-7.869, 4.541, -7.906], [-9.433, 1.82, -7.854], [-0.003, 1.821, -7.853], [-11.009, 4.558, -7.791], [-3.148, 5.441, -7.346], [-6.288, 5.441, -7.346], [-4.718, 2.712, -7.343], [-1.582, 2.725, -7.326], [-7.854, 2.725, -7.326], [-11.008, 2.722, -7.284], [-9.419, 0.012, -7.281], [-0.017, 0.012, -7.28], [-9.426, 0.002, -5.4], [-11.009, 2.723, -5.399], [-6.287, 5.447, -5.445], [-7.854, 2.726, -5.43], [-3.15, 5.447, -5.445], [-4.718, 2.722, -5.443], [-0.01, 0.002, -5.4], [-1.582, 2.726, -5.43], [-11.009, 4.544, -4.753], [-12.59, 1.821, -4.753], [-7.852, 4.538, -4.757], [-9.428, 1.821, -4.753], [-4.718, 4.537, -4.769], [-6.286, 1.812, -4.766], [-1.584, 4.538, -4.757], [-3.15, 1.812, -4.766], [-11.009, 4.54, -2.798], [-12.582, 1.816, -2.798], [-7.864, 4.54, -2.798], [-9.436, 1.816, -2.798], [-4.718, 4.54, -2.798], [-6.291, 1.816, -2.798], [-1.573, 4.54, -2.798], [-3.145, 1.816, -2.798], [-9.436, 0.0, -2.226], [-11.009, 2.724, -2.226], [-6.291, 5.448, -2.226], [-7.864, 2.724, -2.226], [-3.145, 5.448, -2.226], [-4.718, 2.724, -2.226], [0.0, 0.0, -2.226], [-1.573, 2.724, -2.226], [-9.436, 0.0, -0.334], [-11.009, 2.724, -0.334], [-6.291, 5.448, -0.334], [-7.864, 2.724, -0.334], [-3.145, 5.448, -0.334], [-4.718, 2.724, -0.334], [0.0, 0.0, -0.334], [-1.573, 2.724, -0.334], [-11.009, 4.54, 0.334], [-12.582, 1.816, 0.334], [-7.864, 4.54, 0.334], [-9.436, 1.816, 0.334], [-4.718, 4.54, 0.334], [-6.291, 1.816, 0.334], [-1.573, 4.54, 0.334], [-3.145, 1.816, 0.334], [-11.009, 4.54, 2.3], [-12.582, 1.816, 2.3], [-7.864, 4.54, 2.3], [-9.436, 1.816, 2.3], [-4.718, 4.54, 2.3], [-6.291, 1.816, 2.3], [-1.573, 4.54, 2.3], [-3.145, 1.816, 2.3], [-9.436, 0.0, 2.872], [-11.009, 2.724, 2.872], [-6.291, 5.448, 2.872], [-7.864, 2.724, 2.872], [-3.145, 5.448, 2.872], [-4.718, 2.724, 2.872], [0.0, 0.0, 2.872], [-1.573, 2.724, 2.872], [-9.463, -0.001, 4.746], [-11.036, 2.71, 4.784], [-6.302, 5.486, 4.728], [-7.861, 2.744, 4.769], [-3.13, 5.439, 4.75], [-4.681, 2.716, 4.76], [-0.009, 0.004, 4.786], [-1.571, 2.683, 4.806], [-11.021, 4.531, 5.447], [-12.582, 1.793, 5.529], [-7.867, 4.592, 5.378], [-9.444, 1.811, 5.391], [-4.738, 4.559, 5.351], [-6.263, 1.841, 5.417], [-1.572, 4.517, 5.435], [-3.147, 1.766, 5.477], [-3.228, -0.269, 8.021], [-9.446, 5.442, 8.029], [-4.819, 4.594, 7.241], [-1.595, 4.465, 7.376], [-6.291, 0.099, 8.028], [-7.835, 2.838, 7.748], [-1.658, 2.693, 8.012], [-10.893, 2.726, 8.057], [-10.993, 4.515, 7.384], [-7.862, 4.643, 7.313], [-9.38, 1.814, 7.349], [-3.184, 1.677, 7.544], [-12.577, 1.762, 7.639], [-6.23, 1.922, 7.406], [-0.01, 5.258, 8.136], [-4.647, 2.895, 7.965], [0.007, 4.887, 9.94], [-3.577, 3.806, 9.49], [-8.313, 1.635, 10.663], [-3.856, 1.793, 10.597], [0.189, 1.641, 10.548], [-1.858, 4.434, 11.19], [-10.626, 4.471, 11.131], [-5.889, 4.498, 11.228], [-10.337, 1.756, 12.892], [-6.077, 1.817, 12.839], [-1.857, 1.778, 12.86], [-8.173, 5.663, 13.27], [-3.972, 0.278, 13.317], [0.169, 0.29, 13.481], [0.201, 3.089, 14.759], [-3.991, 3.086, 14.71], [-8.2, 3.073, 14.69], [-1.899, 0.544, 15.777], [-6.094, 0.542, 15.716], [-10.295, 0.549, 15.771], [-1.902, 3.346, 17.135], [-6.099, 3.358, 17.119], [-10.285, 3.356, 17.147], [0.197, 1.847, 17.664], [-4.006, 1.832, 17.61], [-8.186, 1.833, 17.607], [0.194, 4.652, 19.057], [-4.004, 4.647, 19.003], [-8.187, 4.651, 19.037], [-1.903, 2.075, 20.019], [-6.097, 2.075, 20.004], [-10.288, 2.107, 20.043]]}}], "notes_on_the_results": {"notes": ["the search could add or remove atoms at the chemical potentials given, as if from a reservoir, and the interface energy includes what that gained; had the two crystals been their only source, with pure elements left over or the alloy's proportions shifted, the same cells would give 1.61 J/m², or less if those elements reacted in turn"]}, "run_times": ["structure search with the learned potential PET-MAD, 4 runs (172 to 183 atoms): 865 to 911 s each on 16 vCPUs (AMD EPYC).", "r²SCAN relaxation in our DFT code, 3 runs (172 to 183 atoms): 373 to 941 s each on 16 vCPUs (AMD EPYC, Intel Xeon).", "r²SCAN single point in our DFT code (181 atoms): 1,144 s on 16 vCPUs (Intel Xeon).", "r²SCAN single point in our DFT code, 2 runs (172 to 183 atoms): 147 to 205 s each on 16 vCPUs (AMD EPYC)."]}